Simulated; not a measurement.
{"formula": "CoO", "space_group": "R-3m", "property": "the electronic and static permittivities, Born charges and optical vibrations at Γ", "method": {"name": "the dielectric response, starting from the crystal as relaxed in PBE+U (U = 3.32 eV on Co)", "program": "our DFT code", "run_in": "PBE+U", "as_run": ["Our DFT code calculated the response to a field and the vibrations at Γ by perturbation theory in PBE+U, for the relaxed crystal, in its magnetic order."], "by_quantity": ["birefringence: PBE+U, of the electrons alone, at long wavelengths; in size", "refractive index: PBE+U, of the electrons alone, at long wavelengths"], "in_general": "Perturbation theory gives the electronic permittivity and, except in most magnets, the Born charges. Where it can't take the ground state's functional, another stands in. Harmonic vibrations give the ions' part. Against measurements, r²SCAN's electronic permittivity was typically 5% off (HSE06's 2%), at worst 31% high or 66% low, and the top frequency 3%. Across 120 crystals, r²SCAN's static permittivity was typically 4% off below 20, and 21% above. Our DFT code gives the electrons' response and force constants. A repeat uses VASP. Our own scripts take slopes where runs give only forces or Berry phases, impose symmetry and sum rules, find the modes, and apply Gonze and Lee's formulas."}, "notes": ["Our DFT code calculated the response to a field and the vibrations at Γ by perturbation theory in PBE+U, for the relaxed crystal, in its magnetic order."], "structure": {"cell": {"a": 3.056, "c": 7.408}, "sites": [["Co", "3a", 0, 0, 0], ["O", "3b", 0, 0, 0.5]], "relaxed_in": "PBE+U (U = 3.32 eV on Co)", "starting_structure": "a measured one from the Crystallography Open Database"}, "values": {"electronic_permittivity": 6.2, "static_permittivity": 17.4, "refractive_index": 2.49, "birefringence": 0.013, "lowest_optical_vibration_at_Γ_in_cm⁻¹": 270, "highest_vibration_at_Γ_without_the_longitudinal_shift_in_cm⁻¹": 332, "highest_vibration_at_Γ_with_the_longitudinal_shift_in_cm⁻¹": 520}, "notes_on_the_results": {"notes": ["Electronic permittivity ε∞, with the ions held: 6.22 in the plane of a and b and 6.16 along c, with a mean of 6.20. Well below the gap and above the vibrations, the mean gives a refractive index of 2.490, and the birefringence is 0.013, with the lower index for a field along c.", "Born charges in e, as means over directions: Co +2.31, O −2.31.", "Static permittivity, with the ions free and the cell held: 15.2 in the plane of a and b and 21.8 along c, with a mean of 17.4. Of the 11.2 that the ions add to the mean, 6.00 comes from the vibration at 332 cm⁻¹ (kinetic energy 79% O and 21% Co) and 5.20 from that at 270 cm⁻¹ (79% O and 21% Co). The polar vibrations' mean frequency, weighted by what each adds and taken over inverse squares, is 298 cm⁻¹.", "Optical vibrations at Γ, without the longitudinal shift, in cm⁻¹: 270*, 332* (×2). Those marked * are infrared-active. The lowest one's kinetic energy is 79% O and 21% Co, and the highest one's 79% O and 21% Co. With the field that a long polar wave brings, the highest frequency in any direction is 520 cm⁻¹."]}, "run_times": {"this_calculation": ["Our DFT code, PBE+U DFPT Γ-point phonons, permittivity and Born charges with their ground state (4 atoms, 392 k-points, 392-point k-mesh for the field's response in a reduced basis, spin-polarised): 3.9 min on 4 vCPUs (Intel Xeon)."]}}